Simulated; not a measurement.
{"formula": "NaCaPO4", "space_group": "Cmcm", "property": "band gap", "method": {"name": "HSE06, without phonons or spin–orbit coupling, but for the values that name the coupling", "program": "dft"}, "structure": {"cell": {"a": 5.583, "b": 8.907, "c": 7.068}, "sites": [["Na", "4c", 0, 0.3157, 0.25], ["Ca", "4a", 0, 0, 0], ["P", "4c", 0, 0.6511, 0.25], ["O", "8f", 0, 0.2515, 0.5722], ["O", "8g", 0.2257, 0.5473, 0.25]], "relaxed_in": "r²SCAN", "starting_structure": "a calculated one from the Open Quantum Materials Database"}, "values": {"band_gap_eV": 6.66, "gap_type": "direct", "valence_top_at": "Γ", "conduction_bottom_at": "Γ", "least_direct_gap_eV": 6.66, "band_gap_with_spin_orbit_eV": 6.66}, "ground_state": {"method": "r²SCAN", "program": "dft", "energy_above_hull_meV_per_atom": 11, "band_gap_eV": 5.57, "magnetic_order": "none"}, "notes_on_the_results": {"notes": ["Spin–orbit coupling doesn't change the gap in r²SCAN on this structure, and so is taken not to change HSE06's.", "The remaining notes are on the crystal's structure and ground state.", "The crystal lies 11 meV per atom above another structure of this formula, one from the Materials Project in space group Pna2_1."], "on_the_method": {"known_error": "In our tests on 19 crystals other than halides to which it gave over 6 eV, HSE06 missed the measured gap, mostly an edge of absorption, by 0.65 eV on average, and was usually too narrow."}}, "run_times": {"this_property": ["HSE06 single point (14 atoms, 32 k-points): 8 s on 16 vCPUs (Intel Xeon).", "r²SCAN+SOC single point with band energies (14 atoms, 60 k-points, with a search for the band edges over many further k-points): 24 s on 16 vCPUs (Intel Xeon).", "Together these used 8.5 vCPU-minutes.", "Of these, the runs added for a study of the band edges with spin–orbit coupling (methods run: r²SCAN+SOC) used 6.4 vCPU-minutes.", "A calculation may also rest on runs that weren't added for it."]}}